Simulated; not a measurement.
{"formula": "Zn2GeSiN4", "space_group": "I-4", "property": "point defect", "of": {"defect": "Al on Ge's site"}, "method": {"name": "HSE06 supercell at one k-point, with the atoms held where r²SCAN left them after a search in PBEsol, and corrected for its size", "program": "VASP 6.6.1, with our DFT code for the band gap and the permittivities, and pydefect 0.10.1 for the correction", "known_error": "Only two deep acceptors' levels were checked, which were 0.06 and 0.13 eV deeper than measured; it binds localised holes less deeply than our study in r²SCAN, by up to 2 eV in the widest gaps."}, "notes": ["Charges from +1 to −1 were calculated, in a supercell of 80 atoms whose images lie 9.6 Å apart. There, at one mean-value k-point, away from Γ, VASP relaxed eleven defect structures with PBEsol, and then, with r²SCAN, the best at each charge that the defect held. A relaxation stops, often at its first step in the second functional, once it is predicted to gain under 4 meV more in the first or 8 meV in the second, and that gain is counted. One that runs out of steps may have up to 50 meV left. The size correction (after Kumagai and Oba) uses a static permittivity of 9.5 to 9.8 by axis.", "Only the nearest neighbours are listed, so longer bonds may be left out.", "The remaining notes are on the crystal's structure and ground state.", "The gap in r²SCAN is typically 20 to 30% too narrow, by our tests."], "caution": "Some of these results are doubtful; see the notes after them.", "values": {"host_band_gap_eV": 4.0, "stable_charges": [0, -1], "further_charges_may_be_stable": true, "transition_levels": [{"charges": "0/-1", "above_valence_band_eV": 0.43, "below_conduction_band_eV": 3.57}]}, "structure": {"cell": {"a": 4.496, "c": 8.515}, "sites": [["Zn", "2a", 0, 0, 0], ["Zn", "2c", 0, 0.5, 0.25], ["Ge", "2b", 0, 0, 0.5], ["Si", "2d", 0, 0.5, 0.75], ["N", "8g", 0.2059, 0.2607, 0.6299]], "relaxed_in": "r²SCAN", "starting_structure": "a calculated one from the Open Quantum Materials Database"}, "ground_state": {"method": "r²SCAN", "program": "our DFT code", "energy_above_hull_meV_per_atom": 9, "magnetic_order": "none"}, "notes_on_the_results": {"notes": ["VASP then ran HSE06 on four of the defect's structures and on the perfect cell, with the atoms held. Those are the states that were stable in r²SCAN or might become so, and the hybrid hasn't tested any other charge. The valence-band top is the perfect cell's highest level, moved by r²SCAN's step from its k-point to the true top, and the gap of 4.0 eV is HSE06's by our DFT code.", "As the Fermi level rises through the gap, the defect's charge goes from 0 to −1. (0/−1) lies 0.43 eV above the valence-band top and 3.57 eV below the conduction-band bottom. No positive state was found to be stable in the gap (but no starting structure put a second hole into the first one's distortion).", "Counting from the valence-band top, the study from r²SCAN's energies, in the same gap, has (0/−1) at 0.58 eV. That study's energy at a charge of 0 isn't plain r²SCAN's, whose self-interaction tends to spread a carrier. The trapped hole's energy is taken from its orbital, as calculated in the same structure without that carrier.", "At a charge of −1, it has 4 N at 1.86 Å, where Ge had 4 N at 1.86 Å. At a charge of 0, with one unpaired electron and 43% of the atoms' spin on one N, it has 4 N at 1.85 to 1.92 Å, where Ge had 4 N at 1.86 Å.", "With self-interaction taken out, the study in r²SCAN traps a hole 0.58 eV from the valence-band top, at a charge of 0. Methods can differ by half an eV or more on such a carrier, even on one structure.", "HSE06 often makes so wide a gap too narrow, by a few tenths of an eV or, in the widest, by over 2 eV, so levels may lie further from one edge or both than is given, and one just inside the true gap may be missed.", "Another form of this crystal is 4 meV per atom lower, so this one may be unstable to a distortion that this supercell can't hold."]}, "run_times": {"this_property": ["Our DFT code, r²SCAN single point (8 atoms, 5×5×5 k-mesh): 5 s on 4 vCPUs (AMD EPYC).", "Our DFT code, HSE06 single point with band energies (8 atoms, 75 k-points, bands at 3 k-points): 25 s on 16 vCPUs (AMD EPYC).", "Our DFT code, r²SCAN single point with band energies (8 atoms, 245 k-points, bands at 4 k-points): 7 s on 4 vCPUs (AMD EPYC).", "Our DFT code, r²SCAN DFPT Γ-point phonons, permittivity and Born charges with their ground state (8 atoms, 5×5×5 k-mesh, further k-points of its own for the field's response): 21 s on 16 vCPUs (Intel Xeon).", "pydefect, finite-size charge corrections, 16 runs: 2 to 4 s each on 4 vCPUs (AMD EPYC), summing to 44 s.", "Its runs, timed or not, include those on the perfect crystal, and the semilocal search for the defect's structures."]}}